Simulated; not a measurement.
{"film": "Cu", "face": "Cu(111)", "precursor": "Cu(hfac)2", "co_reactants": ["chd"], "abbreviations": {"chd": "1,3-cyclohexadiene, C6H8", "C6H6": "benzene, C6H6", "Hhfac": "hexafluoroacetylacetone (enol), C5H2O2F6", "hfac": "hexafluoroacetylacetonate, C5HO2F6"}, "about": "A calculated cycle of thermal atomic layer deposition (ALD), in growth on one face of the film itself, so it says nothing of nucleation on another material. Its values are calculated, and use a measurement only where they say so. The precursor and the process may never have been tried, and volatility wasn't calculated. * marks an adsorbed species, (g) a gas and (s) a solid. Formulas show which atoms are joined, and no multiple bonds.", "caveat": "In rev-vdW-DF2's tests of this slab with Cl, CO and an adatom, a finer k-mesh than the energies' moved an energy of adsorption by up to 0.02 eV (1.4%), a wider cell (where the site was the same) by 0.03 eV (2.2%), and more held layers by 0.04 eV (3.0%), where the percentages are of those energies' mean size.", "series": ["Thermal ALD on Cu(111) with chd, in which the metal's precursor changes", "Thermal ALD on Cu(111) from Cu(hfac)2, in which the co-reactant changes", "Thermal ALD from Cu(hfac)2 and chd, in which the film or its face changes"], "conditions": "Cu(hfac)2 at 10 Pa for 2 s, then chd at 100 Pa for 10 s, each followed by 5 s in vacuum.", "method": {"slab": "The slab was cut from the crystal at rev-vdW-DF2's lattice (a = 3.608 Å), and is 6.2 Å thick, with its lowest 50% of atoms held.", "dft": "Plane-wave PAW DFT in our DFT code. Each adsorbed fragment and each step was calculated alone on a slab about 11 to 14 Å wide. Learned potentials proposed poses and paths, and rev-vdW-DF2 gave the structures and the adsorbates' harmonic vibrations. r²SCAN+rVV10, optB88-vdW and RPBE are single points on those. optB88-vdW is close kin to rev-vdW-DF2, so their agreement shows little. RPBE has no dispersion, and can leave a molecule unbound on those structures, which acts as a false barrier to its landing, so its kinetics means little for bulky precursors.", "network": "The steps were listed by rule: the loss of each ligand, the scissions of small fragments, chosen transfers of H and of ligands, and the ways to volatile products. A step outside that list may be faster. A metal complex or silane that any of our cycles doses is taken only in the pose in which it lands, even where a step makes it on the face. Some have a form that is lower by 0.2 to about 2 eV, so such a step can be far too slow. A larger ligand breaks down only by the one or two routes that a rough search with the learned potential PET-MAD found easiest, and takes H in one order. That choice matters: for one Ru precursor, adding other cycles' carbon fragments cut the growth 7 to 600 times, and the precursor's own deposition thousands of times.", "rates": "Harmonic transition-state theory, on the adsorbates' own modes less a saddle's lowest, with those under 50 cm⁻¹ raised to that, and ideal gases with their full entropy. There's no tunnelling, and equivalent paths count once. Diffusion and a molecule's landing in its adsorbed state are assumed to have no barrier. An atom joins or leaves a solid, with no barrier, as a bare adatom. On a flat face a lone one usually lies well above the solid, so the last ligand may leave more easily at a real step or island. A metal atom can also do so with one of the face's O, as at a kink, and in a further run with one halogen. Either can give etching, which may or may not be real. Where DFT's layers of a compound film's own elements, or of Al or Zn, gather into islands, atoms also pass straight between those and the solids, which can speed etching as well as growth, though a step's values are a lone adatom's. Other atoms first have to leave theirs.", "simulation": "Our own mean-field rate equations, with 15 sites a nm² and nothing fitted to measurements, ran from the clean face for up to 100 cycles. Residues can go on building up for thousands, so even a growth that isn't marked as still changing may later fall, or stop. By-products never return, one with a metal, Si or B but no C or H leaves no faster than its vapour pressure in that functional allows (where it isn't also a reactant, and the calculated solids and 100 Pa of O2 can make it up; RPBE's is often many powers of ten above the others', and can give false etching), and the face keeps its structure. In a cycle, residues stay on top and block the face, and a solid that their chemical potentials favour is only noted. The precursor was also run by itself, on the steps that all its cycles on this face share, and once more with its metal's carbides, nitrides, oxides and phosphides free to grow and one atomic layer of the film within reach. Any carbon of its own can also become graphite, with no barrier, in a third such run, and in no other. In those three its own O, and its N except on a nitride, are crowded as its other fragments are. No other solid has a surface of its own, so the model can miss the growth of an oxide that ends a real window. The cycles ended sooner only where they repeated exactly, or were very slow to integrate. Any others are marked as still changing if their deposit varied by over 5% plus 0.005 atoms a nm² in the last 30, unless they swing. A swing's mean can depend on the time steps. Bare foreign adatoms that are under 1e-20 a site name no solid, unless the face also holds islands of them, or bare carbon chains.", "crowding": "A fragment's binding weakens as in DFT's layers of it, or of one with the same two or more atoms other than H, and steeply beyond the densest, which a small cell can make too sharp for a large ligand. Any other, and NH3, is raised by the layer's spreading pressure times its van der Waals footprint, and if it's volatile by at most its binding. Any attraction in DFT's layers is left out, unless single atoms gather into islands. A gas with a calculated vapour pressure counts as volatile above 1e-4 Pa, a sharp switch that can itself start or stop the growth. Only this cycle's own layers lend their curves, so another cycle on this face may crowd the same fragment differently. A molecule that may lie on top of the layer takes almost no room, so one that evaporates slowly can pile up past a layer. A metal complex's saddle is raised as its reactants are, and any other by the mean of its two sides. There are no hydrogen bonds between unlike species, so NH3 and H2O are hindered too much. In 5678 of our rev-vdW-DF2 calculations of a fragment or a saddle in a layer of another, made after this rule was chosen, the mean rise was 0.52 eV, and 0.80 eV by this rule, whose mean error was 0.50 eV (77% of the rises' mean size). 40% of those layers were of O, CO, Cl or F, and 75% on pure metals. A full layer can jam, since a step's products need their whole size in it, which can give a false lack of growth. Growth can be very sensitive to those sizes: making one residue 7% smaller cut one cycle's a hundredfold, and giving fragments that differ only in H their own sizes, in place of one, moved some onsets by over 200 K, in several functionals alike. The model also assumes that H crowds only H, that bare metal atoms crowd only each other, that a co-reactant's own O, N, halogen, Si, B, Al or Zn species crowd only each other (but for O beside a halide or oxide precursor), and that all the rest crowd each other. In DFT's layers those groups do crowd each other. The assumption stands in for a real layer's defects and for reactions on top of it, so the groups' amounts can add up to more than a real face holds. One further run has a single group. Where a layer was calculated in two cells, and its lone fragment binds more strongly in the wider one than in the narrower, that gain is left out, as is any smaller repulsion."}, "checks_against_measurements": ["This model missed our pass mark against published processes (70% of each outcome right, and temperatures within 50 K, better than guessing their median and 75% in order). So did an earlier version, whose cases guided its changes. It ran at its own doses, on flat faces, and is fitted to no case, but wasn't built blind to any. Growth counted, self-limited or not, at any temperature that the paper tried, unless one foreign solid stayed favoured. The figures are rev-vdW-DF2's. Its new cases are too few for a pass. Of 6 processes that grew the metal, it grew it in 3, but all of those are just old cases with one more dose. In 6 that grew an oxide or a nitride, it grew no metal, but nothing else either. For 7 precursors, its temperatures of decomposition were a mean 219 K from the published ones (42% of the absolute temperature; +162 K with its sign), or 120 K (23%; +40 K) if their carbon can become graphite, against 85 K for guessing their median. Many of the published ones are only upper bounds, and one is disputed. On the old cases, which are no test of the changes, it grew the metal in 19 of the 24 that did (RPBE in 4, and rev-vdW-DF2 in 2 if every adsorbate crowds every other), and wrongly in 3 of the 11 that didn't. It was off by 78 K (16%; +58 K) in 18 lowest reported temperatures of growth, against 47 K for guessing, and by 267 K (50%; +255 K) in 8 of decomposition, or 126 K (24%; +37 K) with graphite, against 86 K. Temperatures outside 50 to 650 °C count as those ends, and without graphite 9 of the 15 precursors didn't decompose below 650 °C. Most of the processes that grew the metal burn the ligands of Ru, Rh or Ir, and none confirms the model's growth from a chloride, or of a silicide or an aluminide.", "The model also missed our pass mark on published processes for Co, Cu, Ni, Pt, W and four nitrides, with no silicide or aluminide among them. They were listed beforehand, but the model was then changed after runs on closely related cycles, and a few weren't calculated. In rev-vdW-DF2 it grew the metal in 13 of 15 that did (7 if every adsorbate crowds every other, and 4 in RPBE), though two of those were only a Cu precursor's own decomposition. The count stayed at 13 until more of nitrogen's steps were added, which made it 14, but that came after these results had been seen, so the gain is no test. It grew the metal in just 2 of 12 more that had been set aside as poorer tests. It grew a conducting nitride in 2 of 10 that did, and only from 450 °C. Of 28 that gave an oxide, another nitride or nothing, it wrongly grew the conductor in 11 (4 with that crowding), and nothing in 14. With O₂ or O₃ as the only co-reactant, all 12 processes of Co, Cu, Ni and W really gave oxides, but it gave the metal in 7. It was off by a mean 122 K (23% of the absolute temperature; +89 K with its sign) in 11 lowest reported temperatures of growth, most of all on the nitrides, against 79 K for guessing their median. In 11 temperatures of decomposition, many only bounds and none on Cu or Ni, it was off by 264 K (51%; +264 K), or 135 K (26%; +84 K) with graphite, against 66 K. Those figures count as 650 °C the 2 that didn't grow below that, and the 7 that didn't decompose (1 with graphite).", "Against the tabulated enthalpies of 26 whole reactions of 12 precursors (halides, carbonyls and RuO₄), for each molecule of precursor, the mean absolute error was 1.57 eV (47% of the mean size) in rev-vdW-DF2, 1.59 (47%) in r²SCAN+rVV10, 1.94 (57%) in optB88-vdW and 1.76 (52%) in RPBE. Every one was too far uphill in every method, so the methods' spread doesn't show this error. VASP repeated three of them in all but RPBE, and was a further 0.05 to 0.36 eV uphill (2% to 13% of the error). In rev-vdW-DF2, 93 differences between them of over 0.3 eV (5.1 on average) were 15% off, and 95% had the right sign. So rev-vdW-DF2 missed our pass mark (0.5 eV and 15%). For 3 that burn two precursors' ligands, the mean absolute error was 5.53 eV (8.9% of the mean size) in rev-vdW-DF2, 4.46 (7.1%) in r²SCAN+rVV10, 5.67 (9.1%) in optB88-vdW and 4.88 (7.8%) in RPBE. So rev-vdW-DF2 missed our pass mark (the same).", "Against 15 barriers of small molecules on Ru, Rh, Ir and NiAl, derived from measurements (three are those of functionals that match molecular beams, one of them RPBE), the mean absolute error was 0.41 eV (46% of the mean size) in rev-vdW-DF2, 0.50 (55%) in r²SCAN+rVV10, 0.35 (39%) in optB88-vdW and 0.16 (18%) in RPBE. On average rev-vdW-DF2 put the 7 from the gas 0.56 eV (77%) too low, the 5 splittings on the surface 0.29 eV (31%) too low and the 3 recombinations 0.28 eV (22%) too high. In rev-vdW-DF2, 29 differences between them of over 0.2 eV (0.87 on average) were 58% off, and 86% had the right sign. So rev-vdW-DF2 missed our pass mark (0.2 eV and 25%, with differences under 50% off and 85% right in sign). RPBE met it. Trends between faces are barely tested. No measured case had a halogen, a precursor or a large ligand, or was on Mo or a silicide.", "Against 9 binding energies of H, O and small molecules on Ru, Rh and Ir, derived from measurements, the mean absolute error was 0.33 eV (29% of the mean size) in rev-vdW-DF2, 0.49 (43%) in r²SCAN+rVV10, 0.33 (29%) in optB88-vdW and 0.29 (25%) in RPBE. In rev-vdW-DF2, all of them were too strong. RPBE's error is mostly that of NH₃ and two alkanes, which it binds too weakly or not at all. In rev-vdW-DF2, 7 differences between them of over 0.2 eV (0.61 on average) were 25% off, and 100% had the right sign. So rev-vdW-DF2 missed our pass mark (0.2 eV and 25%, with differences under 50% off and 85% right in sign). Trends between faces are barely tested. No measured case had a halogen, a precursor or a large ligand, or was on Mo or a compound."], "this_network": {"fragments": 102, "steps": {"with a saddle": 134, "with an estimated top": 1, "dropped, since a fragment of theirs falls apart by itself": 1}, "layers": 12}, "how_steps_are_given": "Each functional's list is the reaction energy and the barrier (electronic, in eV), and log10 of the rate constant per second at 200, 300 and 400 °C. All are for the bare face, and count from reactants that lie apart, so crowding changes them. A rate is the constant times each reactant's coverage, and a landing's is for one site at its dose's pressure. The bonds and the prefactor are rev-vdW-DF2's, and the prefactor goes with the electronic barrier at 300 °C. The lists of fastest steps rank only scissions, chosen transfers and desorption, and not additions or most other reverse steps, which may be faster.", "cycle": {"simulation": "rev-vdW-DF2's at 200 °C", "outcome": "self-limited growth", "its last cycle's balance for each Cu atom, to two figures, without traces but with side reactions, which an endless supply of gas can make huge": "Cu(hfac)2(g) + 6400 chd(g) → Cu(s) + 1.9 Hhfac(g) + 520 cyclo[CH2CH2CH2CH2CHCH](g) + 5800 C6H6(g) + 0.11 CH3CHO(g) + 5300 H2(g) + 0.34 HF(g)", "route": "One closed route along that cycle's net flows, for one unit of Cu. Others run beside it, so its net reaction needn't be the balance.", "net": {"reaction": "Cu(hfac)2(g) + chd(g) → Cu(s) + 2 Hhfac(g) + C6H6(g)", "electronic energy, and free energy at 200, 300 and 400 °C with each gas at 1 bar, in eV": {"rev-vdW-DF2": [-1.24, -2.11, -2.28, -2.44], "r²SCAN+rVV10": [-0.92, -1.79, -1.95, -2.12], "optB88-vdW": [-1.08, -1.95, -2.11, -2.28], "RPBE": [-1.25, -2.12, -2.28, -2.45]}, "agreement": "The functionals agree on the sign at 300 °C, where they differ by up to 0.33 eV, or 15% of its mean size.", "by_other_methods": {"about": "Enthalpy at 298 K, partly from measurement. The gases and the solid's free atoms are in each method, in Gaussians, with rev-vdW-DF2's vibrations. The atoms condense by their elements' measured enthalpies of sublimation (CRC Handbook, 2000), and a compound forms from its elements in rev-vdW-DF2. It has no spin–orbit coupling, whose lowering of a heavy atom would put deposition further downhill. No rate or simulation uses it. Against the tabulated enthalpies of 12 reductions of gaseous halides and oxides by H₂, the mean absolute error was 0.46 eV (20% of the mean size) in ωB97M-V, 0.55 (23%) in ωB97M(2) and 0.35 (15%) in CCSD(T). So ωB97M-V missed our pass mark (0.5 eV and 15%). On the 26 reactions by which the slabs' methods were checked, the mean absolute error was 0.72 eV (21% of the mean size) in ωB97M-V, 0.85 (25%) in ωB97M(2) and 0.32 (9.4%) in CCSD(T). On the 3 that burn ligands, the mean absolute error was 1.68 eV (2.7% of the mean size) in ωB97M-V, 1.68 (2.7%) in ωB97M(2) and 0.32 (2.1%) in CCSD(T) (on the 1 that gave a value). No scored case had Rh or Ir.", "enthalpy_at_25_°C_eV": {"ωB97M-V": -0.91, "ωB97M(2)": -1.01}}}, "doses": [{"dose": "Cu(hfac)2", "sum": "Cu(hfac)2(g) → Cu(s) + Hhfac(g) + CF3C(O)CC(CF3)O*", "steps": [{"step": "Cu(hfac)2(g) → Cu(hfac)2*", "rev-vdW-DF2": [-1.65, 0.0, 3.6, 3.5, 3.5], "r²SCAN+rVV10": [-2.08, 0.0, 3.6, 3.5, 3.5], "optB88-vdW": [-2.04, 0.0, 3.6, 3.5, 3.5], "RPBE": [0.42, 0.42, -5.9, -4.9, -4.2]}, {"step": "Cu(hfac)2* → Cu(hfac)* + hfac*", "rev-vdW-DF2": [0.04, 0.1, 11.5, 11.7, 11.9], "r²SCAN+rVV10": [-0.01, 0.11, 11.4, 11.6, 11.8], "optB88-vdW": [0.16, 0.16, 11.6, 11.8, 11.9], "RPBE": [-0.17, 0.04, 12.1, 12.2, 12.3], "bonds_at_the_saddle": "Cu–O 2.46 Å", "log10_prefactor": 12.6}, {"step": "Cu(hfac)* → Cu* + hfac*", "rev-vdW-DF2": [0.62, 0.69, 5.7, 7.0, 7.9], "r²SCAN+rVV10": [0.56, 0.67, 5.9, 7.1, 8.0], "optB88-vdW": [0.59, 0.63, 6.4, 7.5, 8.3], "RPBE": [1.07, 1.07, 1.6, 3.6, 5.0], "bonds_at_the_saddle": "Cu–O 3.89 Å", "log10_prefactor": 13.0}, {"step": "hfac* → CF3C(O)CC(CF3)O* + H*", "rev-vdW-DF2": [0.37, 1.15, 1.7, 3.6, 4.9], "r²SCAN+rVV10": [0.22, 1.15, 1.8, 3.6, 4.9], "optB88-vdW": [0.46, 1.26, 0.6, 2.6, 4.1], "RPBE": [0.62, 1.3, 0.2, 2.3, 3.8], "bonds_at_the_saddle": "C–H 1.70 Å", "log10_prefactor": 13.7}, {"step": "hfac* + H* → Hhfac*", "rev-vdW-DF2": [0.1, 0.88, 4.4, 6.0, 7.1], "r²SCAN+rVV10": [0.54, 1.17, 1.4, 3.5, 5.0], "optB88-vdW": [0.1, 0.91, 4.1, 5.8, 6.9], "RPBE": [-0.38, 0.68, 6.5, 7.8, 8.6], "bonds_at_the_saddle": "O–H 1.37 Å", "log10_prefactor": 13.7}, {"step": "Hhfac* → Hhfac(g)", "rev-vdW-DF2": [0.47, 0.47, 12.9, 13.1, 13.1], "r²SCAN+rVV10": [0.67, 0.67, 10.7, 11.8, 12.5], "optB88-vdW": [0.66, 0.66, 10.8, 11.9, 12.6], "RPBE": [-0.35, 0.0, 13.0, 13.1, 13.1], "log10_prefactor": 17.2}, {"step": "Cu* → Cu(s)", "reaction_energy_eV": {"rev-vdW-DF2": -0.81, "r²SCAN+rVV10": -0.97, "optB88-vdW": -0.76, "RPBE": -0.7}}]}, {"dose": "chd", "sum": "CF3C(O)CC(CF3)O* + chd(g) → Hhfac(g) + C6H6(g)", "steps": [{"step": "chd(g) → chd*", "rev-vdW-DF2": [-0.69, 0.0, 5.0, 4.9, 4.9], "r²SCAN+rVV10": [-1.0, 0.0, 5.0, 4.9, 4.9], "optB88-vdW": [-0.75, 0.0, 5.0, 4.9, 4.9], "RPBE": [0.54, 0.54, -4.6, -3.4, -2.5]}, {"step": "chd* → cyclo[CH2CHCHCHCHCH]* + H*", "rev-vdW-DF2": [0.03, 0.7, 6.5, 7.5, 8.3], "r²SCAN+rVV10": [-0.22, 0.54, 8.2, 8.9, 9.4], "optB88-vdW": [0.16, 4.9, 6.2, 7.2], "RPBE": [0.4, 1.06, 2.6, 4.3, 5.5], "bonds_at_the_saddle": "C–H 1.58 Å", "log10_prefactor": 13.7}, {"step": "cyclo[CH2CHCHCHCHCH]* → C6H6* + H*", "rev-vdW-DF2": [-0.51, 0.6, 9.1, 10.0, 10.7], "r²SCAN+rVV10": [-0.45, 0.74, 7.6, 8.8, 9.7], "optB88-vdW": [-0.63, 0.54, 9.8, 10.6, 11.2], "RPBE": [-0.89, 0.38, 11.4, 12.0, 12.3], "bonds_at_the_saddle": "C–H 1.39 Å", "log10_prefactor": 15.3}, {"step": "CF3C(O)CC(CF3)O* + H* → hfac*", "rev-vdW-DF2": [-0.37, 0.78, 5.2, 6.7, 7.7], "r²SCAN+rVV10": [-0.22, 0.93, 3.7, 5.3, 6.5], "optB88-vdW": [-0.46, 0.8, 5.0, 6.5, 7.5], "RPBE": [-0.62, 0.67, 6.3, 7.6, 8.4], "bonds_at_the_saddle": "C–H 1.70 Å", "log10_prefactor": 13.5}, {"step": "hfac* + H* → Hhfac*", "values": "as above"}, {"step": "Hhfac* → Hhfac(g)", "values": "as above"}, {"step": "C6H6* → C6H6(g)", "rev-vdW-DF2": [0.57, 0.57, 9.5, 10.4, 11.0], "r²SCAN+rVV10": [0.81, 0.81, 6.9, 8.3, 9.2], "optB88-vdW": [0.68, 0.68, 8.4, 9.4, 10.2], "RPBE": [-0.47, 0.0, 13.0, 13.1, 13.1], "log10_prefactor": 15.4}]}]}, "competing_reactions": {"fastest_steps_of_each_reactant_and_ligand": {"Cu(hfac)2*": [{"step": "Cu(hfac)2* → Cu(hfac)* + hfac*", "values": "as above"}, {"step": "Cu(hfac)2* + H* → Cu(hfac)* + Hhfac*", "rev-vdW-DF2": [0.15, 5.1, 6.6, 7.7], "r²SCAN+rVV10": [0.53, 1.07, 2.7, 4.6, 6.0], "optB88-vdW": [0.25, 0.87, 4.8, 6.3, 7.4], "RPBE": [-0.54, 0.67, 6.9, 8.1, 8.9], "bonds_at_the_saddle": "Cu–O 2.40 Å, O–H 1.35 Å", "log10_prefactor": 14.0}, {"step": "Cu(hfac)2* → Cu(CF3C(O)CC(CF3)O)(hfac)* + H*", "rev-vdW-DF2": [0.36, 1.22, 1.7, 3.6, 5.0], "r²SCAN+rVV10": [0.08, 1.09, 3.0, 4.7, 5.9], "optB88-vdW": [0.46, 1.32, 0.6, 2.7, 4.2], "RPBE": [0.94, 1.64, -2.8, -0.1, 1.8], "bonds_at_the_saddle": "C–H 1.66 Å", "log10_prefactor": 14.3}, {"step": "Cu(hfac)2* → Cu(hfac)2(g)", "rev-vdW-DF2": [1.65, 1.65, 0.3, 3.3, 5.3], "r²SCAN+rVV10": [2.08, 2.08, -4.2, -0.5, 2.1], "optB88-vdW": [2.04, 2.04, -3.8, -0.1, 2.4], "RPBE": [-0.42, 0.0, 13.0, 13.1, 13.1], "log10_prefactor": 17.8}], "chd*": [{"step": "chd* → chd(g)", "rev-vdW-DF2": [0.69, 0.69, 9.4, 10.6, 11.4], "r²SCAN+rVV10": [1.0, 1.0, 6.2, 7.9, 9.1], "optB88-vdW": [0.75, 0.75, 8.8, 10.1, 10.9], "RPBE": [-0.54, 0.0, 13.0, 13.1, 13.1], "log10_prefactor": 16.7}, {"step": "chd* → cyclo[CH2CHCHCHCHCH]* + H*", "values": "as above"}], "hfac*": [{"step": "hfac* → CF2C(O)CHC(CF3)O* + F*", "rev-vdW-DF2": [0.14, 0.92, 3.3, 4.9, 6.0], "r²SCAN+rVV10": [-0.16, 0.85, 4.0, 5.5, 6.5], "optB88-vdW": [0.12, 0.87, 3.8, 5.3, 6.4], "RPBE": [0.69, 1.33, -1.2, 1.2, 2.9], "bonds_at_the_saddle": "C–F 1.93 Å", "log10_prefactor": 13.0}, {"step": "hfac* → CF3C(O)CC(CF3)O* + H*", "values": "as above"}]}, "the_precursor_alone": {"about": "One dose and purge of the precursor on the clean face at 400 °C, in rev-vdW-DF2's simulation.", "gases_given_off_less_taken_up_per_nm2": {"Cu(hfac)2(g)": -2.0, "HF(g)": 1.2, "Hhfac(g)": 1.1, "C2H2(g)": 0.13, "H2(g)": 0.056, "C2H4(g)": 0.018}, "left_on_each_nm2": {"CF3C(O)CC(CF3)O*": 2.5, "F*": 0.67, "CCO*": 0.62}, "one_of_its_routes": "Cu(hfac)2(g) → Cu(s) + Hhfac(g) + CF3C(O)CC(CF3)O*", "steps": [{"step": "Cu(hfac)2(g) → Cu(hfac)2*", "values": "as above"}, {"step": "Cu(hfac)2* → Cu(hfac)* + hfac*", "values": "as above"}, {"step": "Cu(hfac)* → Cu* + hfac*", "values": "as above"}, {"step": "hfac* → CF3C(O)CC(CF3)O* + H*", "values": "as above"}, {"step": "hfac* + H* → Hhfac*", "values": "as above"}, {"step": "Hhfac* → Hhfac(g)", "values": "as above"}, {"step": "Cu* → Cu(s)", "values": "as above"}]}, "by_thermodynamics": {"about": "Each reactant's most favourable overall reaction by itself or with the film, whatever its rate, among the calculated solids and this network's gases, by rev-vdW-DF2's free energy at 300 °C.", "Cu(hfac)2": {"reaction": "4 Cu(s) + Cu(hfac)2(g) → 5 CuF2(s) + 8 C(s) + 2 CO2(g) + 2 HF(g)", "electronic energy, and free energy at 200, 300 and 400 °C with each gas at 1 bar, in eV": {"rev-vdW-DF2": [-5.39, -7.35, -7.71, -8.06], "r²SCAN+rVV10": [-7.94, -9.89, -10.25, -10.61], "optB88-vdW": [-6.79, -8.75, -9.11, -9.46], "RPBE": [-3.96, -5.91, -6.27, -6.63]}, "agreement": "The functionals agree on the sign at 300 °C, where they differ by up to 3.98 eV, or 48% of its mean size."}, "chd": {"reaction": "chd(g) → 4 C(s) + 2 CH4(g)", "electronic energy, and free energy at 200, 300 and 400 °C with each gas at 1 bar, in eV": {"rev-vdW-DF2": [-2.61, -3.19, -3.29, -3.38], "r²SCAN+rVV10": [-2.76, -3.33, -3.44, -3.53], "optB88-vdW": [-2.65, -3.22, -3.32, -3.42], "RPBE": [-2.14, -2.71, -2.81, -2.91]}, "agreement": "The functionals agree on the sign at 300 °C, where they differ by up to 0.63 eV, or 20% of its mean size."}}, "decomposition_in_the_gas": {"method": "Single points in Gaussian bases in our DFT code, on PBE0-D3(BJ) structures, for the single steps that a search with the learned potential OrbMol-v2 found likeliest. Saddles have transition-state theory's rates, and bonds that break without one a ceiling, from rejoining at every collision. The rates are for 10 Pa of the vapour in 100 Pa of N2, and are forward ones alone, so less is lost where the products rejoin. Surfaces, chains and routes of several steps aren't counted, and can be far faster. Against 5 measured rates of silanes' and aluminium alkyls' eliminations at high pressure, the rates were off by a mean factor of 18.1 in ωB97M-V, 19.8 in PBE0-D3(BJ) and 86.0 in r²SCAN-D4. As free-energy barriers, in ωB97M-V, 8 differences between them of over 0.2 eV (0.68 on average) were 29% off, and 100% had the right sign. So ωB97M-V missed our pass mark (tenfold, with differences under 50% off and 85% right in sign). No transition metal's rate was checked, nor the slowing at low pressure. These rates aren't in the simulation.", "Cu(hfac)2": {"fastest_at_400_°C": "Cu(hfac)2 → Cu(hfac) + hfac", "log10 of a ceiling on the calculated channels' forward rate per second at 200, 300 and 400 °C": {"ωB97M-V": [-12.0, -6.1, -2.0], "PBE0-D3(BJ)": [-12.3, -6.5, -2.4], "r²SCAN-D4": [-9.9, -5.6, -2.3], "ωB97M(2)": [-8.6, -3.4, 0.3]}}, "chd": {"fastest_at_400_°C": "chd → cyclo[CH2CHCHCHCHCH] + H", "doubts": ["A molecule with a ring or a multiple bond often falls apart fastest by a shift of hydrogen, a retro-ene step or its ring's opening, which the total lacks."], "log10 of a ceiling on the calculated channels' forward rate per second at 200, 300 and 400 °C": {"ωB97M-V": [-17.9, -11.9, -7.6], "PBE0-D3(BJ)": [-15.8, -10.2, -6.2], "r²SCAN-D4": [-14.8, -9.3, -5.4], "ωB97M(2)": [-18.4, -12.3, -7.9], "CCSD(T)": [-18.5, -12.3, -8.0]}}}}, "simulated_growth": {"about": "Simulated every 25 °C. Growth is the metal's atoms a nm² in the last cycle, and counts from 0.15. It's unlimited, as in chemical vapour deposition, if it's over 30 or if a dose of the precursor by itself still deposits over a quarter as much after 200 to 1,900 s of it, on the shared steps, which lack any traps or routes that this cycle's add. That deposit may then still be changing, by tenfold or more. What one reactant deposits otherwise is named at about that share, and etching is a net loss of the metal. Such rates assume an endless supply of gas. Self-limited growth needn't be saturated, since the cycle may clear the residues that stop a reactant by itself. A window is where growth is self-limited, the metal's share of the deposit is within 9 at.% of the film's, the precursor doesn't go on depositing with its residues, and no foreign solid is named. One is named only if it's favoured at the end of every dose (in unlimited growth, of the precursor's), among the elements and the incomplete set of compounds, nearly all binary, that were calculated. The face also has to hold over one atom a nm² of each of its foreign elements, even if only in whole ligands, so a solid may be favoured within a window too. Of several, the one that gains most for each of its atoms is named, though another may be more stable. Wherever growth passed those tests as self-limited, up to five cycles were also run with the precursor's dose 100 times as long, and likewise with that of any co-reactant with Al or Zn. The precursor's part of a deposit is its metal, and that co-reactant's is all the rest. Unless that part was then under 4.5 atoms a nm², or under 7.5 times the usual growth, whole runs followed with the dose 10 and 100 times as long, and one that swings gives its mean. A rise from one length to the next is steep if each usual dose's length adds over 0.15 atoms a nm², and over a quarter of the usual growth. Growth doesn't count as self-limited where that part passes 45 atoms a nm² (80 for the precursor on a metal, with a co-reactant of Si or B, or with one of Al or Zn where the precursor alone deposits under 0.15) with or after a steep rise, even if it then levels off. Where the hundredfold dose gave under 45, but over 13.5 and over 22.5 times the usual growth, a dose 1,000 times as long was run too, which counts only if its own rise is steep. All those runs start from the clean face, which a longer dose can poison sooner, so a rise can be missed. The amounts are given up to 400 °C, and not for the further runs. All four functionals put every checked deposition from a halide, a carbonyl or RuO4 too far uphill, by about half of its enthalpy's mean size, so a lack of growth, or etching, may be false even where they agree.", "doubt": "As the precursor lands, a ligand already lets go of much of its hold on the metal, so its binding includes that, and its first barriers aren't those of the whole molecule. Whether a search finds such a form is partly chance, and can make similar precursors' binding differ by over 2 eV. The precursor's carbon has no sink in the model's main runs, so any that stays shuts the face, and limits the growth by assumption. A lack of deposition by the precursor alone, or a window's upper end, is therefore no sign that it's stable. In the other limit, if its carbon can also become graphite with no barrier, which may be too easy, the precursor alone still stops up to 650 °C in rev-vdW-DF2. Other residues, or fragments that don't reach bare C, can still shut the face, so that is no sign of stability either. At 100 °C in r²SCAN+rVV10, where no growth is given, Cu starts to deposit within 200 more cycles, though perhaps not as the pure film. A functional was run so long at one temperature at most, so growth may start late at others too.", "rev-vdW-DF2": {"outcomes": {"50 to 325 °C": "self-limited growth", "350 to 650 °C": "no growth of Cu, with solid C favoured"}, "°C": [100, 150, 200, 250, 300, 350, 400], "Cu in a cycle": [1.5, 2.2, 2.5, 2.4, 2.1, 0, 0], "Cu from the precursor alone, with no sink for its carbon": [0, 0, 0, 0, 0, 0, 0], "Cu from the precursor alone, if its residues can form solids, and its carbon graphite, with no barrier": [0, 0, 0, 0, 0, 0, 0], "still_changing_in_the_last_cycle": "600 to 650 °C", "earlier_cycles_that_did_grow_where_the_last_doesn't,_if_ten_or_more": {"350 °C": 13}, "C left in broken ligands by its first dose": [3.1, 10, 14, 14, 14, 14, 14]}, "r²SCAN+rVV10": {"outcomes": {"50 to 100 °C": "no growth of Cu", "125 °C": "self-limited growth", "150 to 200 °C": "self-limited growth, with solid C favoured", "225 to 650 °C": "self-limited growth"}, "°C": [100, 150, 200, 250, 300, 350, 400], "Cu in a cycle": [0.072, 1.1, 1.5, 1.3, 1.0, 0.91, 0.93], "Cu from the precursor alone, with no sink for its carbon": [0, 0, 0, 0, 0, 0, 0], "Cu from the precursor alone, if its residues can form solids, and its carbon graphite, with no barrier": [0, 0, 0, 0, 0, 0, 0], "still_changing_in_the_last_cycle": "100 °C", "C left in broken ligands by its first dose": [3.9, 11, 14, 14, 12, 11, 10], "at_100_°C_where_the_cycles_give_no_growth": {"left_on_each_nm2": {"F*": 3.4, "hfac*": 1.2, "CCO*": 0.49, "H*": 0.3}, "Cu in a cycle, as the mean of the last 20 of 200 more": 0.15, "most_limiting_step": "hfac* + H* → Hhfac*, in the dose and purge of chd. Its barrier on the bare face is 1.17 eV. Made ten times faster both ways, it raises the growth a few cycles later from 0.076 to 0.86, the most of 14 tried that pile up no residue. Over the last 20 of 200 more cycles the mean growth is 0.84 with that haste, and 0.15 without."}}, "optB88-vdW": {"outcomes": {"50 to 250 °C": "self-limited growth", "275 to 650 °C": "no growth of Cu, with solid C favoured"}, "°C": [100, 150, 200, 250, 300, 350, 400], "Cu in a cycle": [1.2, 1.7, 2.4, 2.5, 0, 0, 0], "Cu from the precursor alone, with no sink for its carbon": [0, 0, 0, 0, 0, 0, 0], "Cu from the precursor alone, if its residues can form solids, and its carbon graphite, with no barrier": [0, 0, 0, 0, 0, 0, 0], "earlier_cycles_that_did_grow_where_the_last_doesn't,_if_ten_or_more": {"275 °C": 11}, "C left in broken ligands by its first dose": [0.4, 4.8, 12, 14, 14, 14, 13]}, "RPBE": {"outcomes": {"50 to 625 °C": "no growth of Cu", "650 °C": "no growth of Cu, with solid C favoured"}, "°C": [100, 150, 200, 250, 300, 350, 400], "Cu in a cycle": [0, 0, 0, 0, 0, 0, 0], "Cu from the precursor alone, with no sink for its carbon": [0, 0, 0, 0, 0, 0, 0], "Cu from the precursor alone, if its residues can form solids, and its carbon graphite, with no barrier": [0, 0, 0, 0, 0, 0, 0], "C left in broken ligands by its first dose": [0, 0, 0, 0, 0, 0, 0], "at_400_°C_where_the_cycles_give_no_growth": {"left_on_each_nm2": {}, "most_limiting_step": "hfac* → CF3C(O)CC(CF3)O* + H*, in the dose and purge of Cu(hfac)2. Its barrier on the bare face is 1.30 eV. Made ten times faster both ways, it raises the growth a few cycles later from 4.6e-05 to 0.00018, the most of 10 tried that pile up no residue. Over the last 20 of 200 more cycles the mean growth is 0.00013 with that haste, and 4.4e-05 without."}}, "rev-vdW-DF2, if every adsorbate crowds every other": {"50 to 300 °C": "self-limited growth", "325 °C": "self-limited growth, with solid C favoured", "350 to 650 °C": "no growth of Cu, with solid C favoured"}}, "one_simulated_cycle": {"about": "Cycle 100 of rev-vdW-DF2's simulation at 200 °C, on each nm². Only the largest amounts are given.", "doses": [{"dose": "Cu(hfac)2", "gases_given_off_less_taken_up": {"Cu(hfac)2(g)": -2.7, "Hhfac(g)": 2.7, "HF(g)": 0.011, "H2(g)": 0.011, "C2H2(g)": 0.0051}, "left_after_its_purge": {"CF3C(O)CC(CF3)O*": 2.7, "F*": 0.083, "CF*": 0.072}}, {"dose": "chd", "gases_given_off_less_taken_up": {"chd(g)": -16000, "C6H6(g)": 15000, "H2(g)": 13000, "cyclo[CH2CH2CH2CH2CHCH](g)": 1300, "Hhfac(g)": 2.2, "CH3CHO(g)": 0.27}, "left_after_its_purge": {"CF*": 0.072}}]}, "simulated_window_up_to_400_°C": {"rev-vdW-DF2": "50 to 325 °C", "r²SCAN+rVV10": "125 and 225 to 400 °C", "optB88-vdW": "50 to 250 °C", "RPBE": "none", "agreement": "The functionals disagree on whether there is one.", "rev-vdW-DF2, if every adsorbate crowds every other": "50 to 300 °C", "what the precursor's own deposition leaves of each window if its carbon can also become graphite with no barrier": {"rev-vdW-DF2": "50 to 325 °C", "r²SCAN+rVV10": "125 and 225 to 400 °C", "optB88-vdW": "50 to 250 °C"}, "caveat": "Within rev-vdW-DF2's window, a long dose of the precursor by itself favours solid C. It might go on decomposing on that solid, which the model can't show, so a real window may end far lower.", "solids_within_a_cycle": "At 200 °C rev-vdW-DF2 favours solid C after Cu(hfac)2, by 1.97 eV an atom. The model keeps such atoms on top, for another dose to remove, so a real film may be less pure, or that solid.", "self-limited growth, without the window's other conditions": {"rev-vdW-DF2": "50 to 325 °C", "r²SCAN+rVV10": "125 to 400 °C", "optB88-vdW": "50 to 250 °C", "RPBE": "none"}}}